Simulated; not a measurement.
{"formula": "Y6MgCo2", "space_group": "Immm", "property": "altermagnetism and spin splitting", "method": {"name": "r²SCAN", "program": "dft", "known_error": "Its classing of a given order agreed with a second analysis for all 137 antiferromagnets in our tests, so it is as sure as the calculated order and structure."}, "notes": ["The remaining notes are on the crystal's structure and ground state.", "r²SCAN puts the magnetic metals Cr, Fe and Co too low in energy beside many of their compounds, so one that has been made can seem unstable, most of all where that element is among its competing phases.", "r²SCAN can give a metal moments that are too large, or that the real one lacks, and can choose the wrong order."], "structure": {"cell": {"a": 9.33, "b": 9.863, "c": 10.178}, "sites": [["Y", "8l", 0, 0.2011, 0.2365], ["Y", "8m", 0.3153, 0, 0.3243], ["Y", "8n", 0.2864, 0.182, 0], ["Mg", "2a", 0, 0, 0], ["Mg", "2c", 0.5, 0.5, 0], ["Co", "4g", 0, 0.3317, 0], ["Co", "4j", 0.5, 0, 0.1081]], "relaxed_in": "r²SCAN", "starting_structure": "a calculated one from the Alexandria database"}, "values": {"is_altermagnet": false, "largest_spin_moment_within_a_sphere_μB": 1.13}, "ground_state": {"method": "r²SCAN", "program": "dft", "energy_above_hull_meV_per_atom": 29, "magnetic_order": "antiferromagnetic"}, "notes_on_the_results": {"notes": ["In the calculated order, spins are parallel out to 4.32 Å, and opposed in all of the Co1–Co2 pairs at 5.80 Å and in none at 6.41 Å. An element's sites are numbered as they come in the structure. The real crystal's pattern can be another.", "It isn't an altermagnet, since a translation takes one spin's atoms to the other's, which makes the two spins' bands the same at every k-point. None of the orders that were searched is one."]}}